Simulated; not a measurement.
{"formula": "Ti2CoPd9", "space_group": "P4/mmm", "property": "magnetocrystalline anisotropy and orbital moments", "method": {"name": "r²SCAN with spin–orbit coupling, in the projected form, by second variation, summed by tetrahedra", "program": "dft", "known_error": "On 20 ferromagnetic metals in our tests, given their measured structures and orders, it had the measured easy direction for 16 and the anisotropy constant within a factor of two for 10, but another order can reverse its sign. r²SCAN has no unique form for spins that can tilt. On 60 random magnets with small cells, in the DFT code but with smearing, older PAW data and coarser k-meshes, the spin–orbit part in its multicollinear form, which we trust less, differed from the projected form's by a median of 21%, and had the other sign for 6. In the projected form, second variation came within 10% of self-consistent runs for 56 of the 58 of those that had both."}, "notes": ["In the calculated order, spins are opposed in half of the Co–Co pairs at 3.89 Å and in all at 5.50 Å. The real crystal's pattern can be another.", "The anisotropy is for 0 K, and includes the dipolar energy. We haven't tested the orbital moments against measurements.", "An element's sites are numbered as they come in the structure.", "The remaining notes are on the crystal's structure and ground state.", "r²SCAN puts the magnetic metals Cr, Fe and Co too low in energy beside many of their compounds, so one that has been made can seem unstable, most of all where that element is among its competing phases.", "r²SCAN can give a metal moments that are too large, or that the real one lacks, and can choose the wrong order."], "values": {"anisotropy_constant_MJ_per_m3": -0.43, "anisotropy_energy_meV_per_magnetic_atom": -0.47, "easy_plane_at_right_angles_to": "c", "direction_is_clear_of_the_k_point_error": true, "orbital_moments_μB": {"spins along c": {"Co": 0.073, "Pd4": 0.004}, "spins along b": {"Co": 0.094, "Pd4": 0.005}}}, "structure": {"cell": {"a": 3.888, "c": 11.613}, "sites": [["Ti", "2g", 0, 0, 0.3275], ["Co", "1a", 0, 0, 0], ["Pd", "1c", 0.5, 0.5, 0], ["Pd", "2e", 0, 0.5, 0.5], ["Pd", "2h", 0.5, 0.5, 0.3345], ["Pd", "4i", 0, 0.5, 0.1685]], "relaxed_in": "r²SCAN", "starting_structure": "a calculated one from the Alexandria database"}, "ground_state": {"method": "r²SCAN", "program": "dft", "energy_above_hull_meV_per_atom": 27, "magnetic_order": "antiferromagnetic"}, "notes_on_the_results": {"notes": ["Spin–orbit coupling is added to the collinear state by second variation. In r²SCAN the spin moments within atomic spheres are Co ±2.33 μB.", "The spins lie in the plane at right angles to c. Along c they cost 0.47 meV per magnetic atom more, so K = −0.43 MJ/m³, to within about 0.04 from the k-points and how they are summed. Within the plane, b is easier than a by 0.07 meV per magnetic atom. The order has less symmetry than the crystal, and this is for the domain whose spins are reversed by the shortest step along b and kept by that along a.", "In meV per magnetic atom, the energy along b less that along c is made of −0.393 from spin–orbit coupling in second variation with smearing, −0.093 from removing the smearing and +0.018 from the dipolar fields between the atoms (without a sample's shape). Half the change in each element's spin–orbit energy is Ti +0.006, Co −0.653, Pd +0.226. That splits what two elements cause together equally between them, and would add up to the first part if second order were exact.", "Orbital moments are means over a site's atoms, projected on orthogonalised (Löwdin) atomic orbitals, in second variation, and positive where parallel to the atom's spin.", "The dipolar part is summed over the spin density of the run without spin–orbit coupling. It leaves out each atom's field on itself, taking an atom to be all the points that lie nearest to it.", "In its projected form, r²SCAN sees the spin density only along the direction that is being tested, so a tilt of the spins away from that direction has no exchange field.", "The finest k-mesh has 1,200 points. The directions' energies are summed on it by tetrahedra, which have no smearing but converge more slowly with the k-mesh. The density, the spin and orbital moments and the elements' shares have a Gaussian smearing of 0.1 eV. The PAW data and the cutoff, of 561 eV, are the defaults of the DFT code."]}, "run_times": {"this_property": ["r²SCAN single point (24 atoms, 150 k-points, spin-polarised): 26 s on 16 vCPUs (Intel Xeon).", "NumPy and SciPy, dipolar sum over the spin density: 6 s on 16 vCPUs (Intel Xeon).", "r²SCAN single point with force-theorem magnetic anisotropy, continued from the converged state (24 atoms, 150 k-points, 1,200-point k-mesh for the non-self-consistent bands, spin-polarised): 5.8 min on 16 vCPUs (Intel Xeon).", "Together these used 1.7 vCPU-hours."]}}